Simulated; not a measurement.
{"fragment": "cyclo[CH2CH2CHCHCH]", "formula": "C5H7", "face": "CoSi₂(110)", "about": "Part of a network of reactions for the thermal atomic layer deposition of CoSi2 on itself. The slab was cut from the crystal at rev-vdW-DF2's lattice (a = 5.349 Å), and is 7.6 Å thick, with its lowest 60% of atoms held and Co and Si outermost. In rev-vdW-DF2 its surface energy is 16% above that of the lowest face that was tried, (111), at chemical potentials midway between those of the film's equilibria with its two neighbouring solids. In rev-vdW-DF2's tests of this slab with Cl, CO and an adatom, a finer k-mesh than the energies' moved an energy of adsorption by up to 0.03 eV (1.8%), a wider cell (where the site was the same) by 0.02 eV (1.3%), and more held layers by 0.03 eV (1.8%), where the percentages are of those energies' mean size.", "method": "Plane-wave PAW DFT. rev-vdW-DF2 made the structures and vibrations, from starts that learned potentials proposed, and r²SCAN+rVV10, optB88-vdW and RPBE are single points on those structures. optB88-vdW is close kin to rev-vdW-DF2, so their agreement shows little, and RPBE has no dispersion, so it binds large fragments too weakly. A star marks what is adsorbed. Each fragment is alone in its cell on a clean face, where a film that grows is crowded and rough. Energies are electronic, with no zero-point energy unless they say so. The slab is Co30Si60, with its lowest 54 atoms held, in a cell of 1.21 nm² by 25 Å, with a dipole correction. Its k-mesh is 2×2 shifted for structures and 3×3 shifted for energies, which are extrapolated from a Gaussian smearing of 0.2 eV. Each energy had a search for lower electronic states. rev-vdW-DF2's also tested for a magnet, and the other methods have spin only where it found one. Free molecules and solids were relaxed in rev-vdW-DF2 too, in cells and meshes of their own, and each method has one cutoff for them and the slab. Atoms count as bonded within 1.22 times the sum of their covalent radii plus 0.1 Å, and hollows of different stacking aren't told apart. Wavenumbers are with the slab held still, so by the reduced mass the stretch of a bond to one of its atoms is too low, by up to about half where that atom is much the lighter.", "search": "The learned potential PET-MAD relaxed 112 starts, which were made by docking it at random sites. It then tried 96 changes to the lowest. Another learned potential relaxed 144 more starts. DFT relaxed 5 of the proposed structures.", "known_errors": ["Against 9 binding energies of H, O and small molecules on Ru, Rh and Ir, derived from measurements, the mean absolute error was 0.33 eV (29% of the mean size) in rev-vdW-DF2, 0.49 (43%) in r²SCAN+rVV10, 0.33 (29%) in optB88-vdW and 0.29 (25%) in RPBE. In rev-vdW-DF2, all of them were too strong. RPBE's error is mostly that of NH₃ and two alkanes, which it binds too weakly or not at all. In rev-vdW-DF2, 7 differences between them of over 0.2 eV (0.61 on average) were 25% off, and 100% had the right sign. So rev-vdW-DF2 missed our pass mark (0.2 eV and 25%, with differences under 50% off and 85% right in sign). Trends between faces are barely tested. No measured case had a halogen, a precursor or a large ligand, or was on Mo or a compound.", "A random 75 early fragments were searched again, about three times as hard and from another seed. In rev-vdW-DF2 that found a state over 0.1 eV lower (3% of a mean formation energy) in 6 of them, by at most 0.8 eV. The larger ones among them had had about 50 to 65 starts on PET-MAD, where later ones have 112."], "formation_energy_eV": {"reaction": "5 CH4(g) → cyclo[CH2CH2CHCHCH]* + 6.5 H2(g)", "rev-vdW-DF2": 4.21, "r²SCAN+rVV10": 4.7, "optB88-vdW": 4.22, "RPBE": 5.83, "range": "1.62 eV, 34% of their mean size (0.49 eV without RPBE)", "signs": "agree"}, "in_rev-vdW-DF2": {"bonded": "C to 1 Co (×2); C to 1 Si", "bonds_to_the_slab_Å": {"C1–Co(s)": [2.17], "C3–Si(s)": [1.94], "C11–Co(s)": [2.17]}, "own_bonds_Å": {"C1–C3": 1.51, "C3–C5": 1.55, "C5–C8": 1.55, "C1–C11": 1.4, "C8–C11": 1.52}, "bader_charge_e": -0.67, "bader_charges_e": {"C1": -0.14, "C3": -0.58, "C5": 0.03, "C8": 0.04, "C11": -0.11}, "work_function_eV": {"clean": 5.09, "with_it": 4.5}, "d_band_centre_of_the_bonded_atoms_when_clean_eV": -1.17, "largest_move_of_a_slab_atom_Å": 0.27, "poses_and_their_eV_above_it_on_the_structures_mesh": [["C to 1 Co (×2); C to 1 Si", 0.0], ["C to 1 Co (×2); C to 1 Si", 0.13], ["C to 1 Si (×2); C to 1 Co and 1 Si", 0.24], ["C to 1 Co and 1 Si (×2); C to 1 Si; C to 1 Co; H to 1 Co", 0.48]], "structure_Å": "C1 0.00 0.00 1.96; H2 -0.49 -0.98 2.01; C3 -0.83 1.26 1.93; H4 -1.87 1.12 2.24; C5 -0.05 2.26 2.82; H6 0.00 3.27 2.38; H7 -0.57 2.36 3.79; C8 1.36 1.65 3.04; H9 2.17 2.30 2.65; H10 1.57 1.51 4.11; C11 1.30 0.28 2.38; H12 1.99 -0.51 2.71; Co(s) 1.29 0.12 0.22; Si(s) -0.62 1.67 0.04"}, "run_times": ["a search for a fragment's poses with the learned potential PET-MAD (102 atoms): 945 s on 16 vCPUs (Intel Xeon).", "relaxations with a learned potential, and not DFT (102 atoms): 41 s on one shared H100.", "rev-vdW-DF2 relaxation of a slab, 6 runs (90 to 102 atoms): 25 to 467 s each on 16 vCPUs (AMD EPYC, Intel Xeon).", "rev-vdW-DF2 single point on a slab, with a search for lower electronic states, 3 runs (90 to 102 atoms): 59 to 470 s each on 16 vCPUs (AMD EPYC, Intel Xeon).", "r²SCAN+rVV10 single point on a slab, with a search for lower electronic states, 2 runs (90 to 102 atoms): 132 to 356 s each on 16 vCPUs (AMD EPYC, Intel Xeon).", "optB88-vdW single point on a slab, with a search for lower electronic states, 2 runs (90 to 102 atoms): 104 to 154 s each on 16 vCPUs (Intel Xeon).", "RPBE single point on a slab, with a search for lower electronic states, 2 runs (90 to 102 atoms): 38 to 125 s each on 16 vCPUs (AMD EPYC, Intel Xeon).", "rev-vdW-DF2 force constants of an adsorbate by finite differences in the DFT code, 2 runs (102 atoms): 1,035 to 1,130 s each on 16 vCPUs (Intel Xeon)."]}